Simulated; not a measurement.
{"material": "amorphous Ga₀.₇Si₀.₃O₁.₆₅ on GaN", "family": "amorphous insulators on GaN and silicon carbide", "design": {"channel": "GaN", "host": "Ga", "guest": "Si", "share": 0.3, "nitrogen": 0}, "what": "one periodic stack of amorphous Ga₀.₇Si₀.₃O₁.₆₅ and GaN(0001), with two interfaces", "formula": "Ga154H18N120O88Si14", "method": "Quenched from the melt with the learned potential PET-MAD, and partly relaxed in r²SCAN with the channel's inner planes held. The barriers use this stack's line-up, HSE06 edges for the channel, and dielectric-dependent PBE0 edges for the vibrating glass. The channel is two mirrored halves, whose backs are capped with hydrogen and face each other across a gap.", "check_against_measurements": {"summary": "Barriers for holes were compared with 18 photoemission values from three groups, mostly of simple oxides on GaN. A change of insulator within one group's values was 0.63 eV off, against 1.03 eV for predicting no change, but among the metal oxides alone it was hardly better than predicting no change. Barriers for electrons failed the same check (1.6 eV off, no better than no change), and oxynitrides, the interface's own dipole and the other properties are unchecked.", "properties": {"barrier for holes": {"bar": "missed, with an error in a change of 0.63 eV, where 0.5 was allowed and predicting no change gives 1.03", "least_change_taken_as_resolved": "0.65 eV"}}, "failed": {"barrier for electrons": "an error in a change of 1.63 eV, against a bar of 0.50 and 1.60 for predicting no change"}}, "known_limit": "Against 12 measured cases on GaN and SiC, ten of this method's conduction edges were within about 0.8 eV, as often high as low. MgO's was about 3 eV too low, and that of an oxide of Al and Ti 1.5 eV too high. So a change in the barrier for electrons between insulators was no better than predicting none.", "caveats": ["By our own rule, a cell is partly crystallised if its cations' strongest Bragg peak is over half a perfect crystal's. Glassy ones have 0.15 to 0.4 of it, and some lie between.", "The hybrid's gaps of these glasses can miss those of real films by about 2 eV either way. Silica's is 9.9 eV against a measured 8.9 (Afanas'ev and Stesmans, 2000), and MgO's barriers on GaN are 2.3 eV for holes and 0.1 for electrons, against a measured 1.2 and 2.8 (Supardan and colleagues, 2019)."], "against_photoemission": "This very pair wasn't compared. In the check's Ga₂O₃ on GaN, the insulator's conduction edge over the channel's valence edge is 0.38 eV below one group's measured value, and the barrier for holes is within 0.1 eV of one group's measured value. This design may miss by another amount.", "quench_ps": 14.1, "partly_crystallised": false, "strongest_bragg_peak_of_the_cations": 0.16, "barriers_ev": {"electrons": 1.8, "holes": 1.077}, "r2scan_gap_at_one_k_point_ev": 1.446, "largest_force_left_ev_angstrom": 0.131, "structure_from_learned_potential": {"lattice_angstrom": [[9.567, 5.524, 0.0], [-9.567, 5.524, 0.0], [0.0, 0.0, 48.276]], "sites_fractional": [["Ga", 0.9996, 0.5033, 0.5808], ["Ga", 0.1703, 0.8316, 0.5801], ["Ga", 0.9991, 0.0001, 0.5791], ["Ga", 0.1716, 0.3345, 0.58], ["Ga", 0.332, 0.6623, 0.5811], ["Ga", 0.3309, 0.1605, 0.5789], ["Ga", 0.5075, 0.4939, 0.5833], ["Ga", 0.6716, 0.8418, 0.5818], ["Ga", 0.4993, 0.0008, 0.5815], ["Ga", 0.6716, 0.3327, 0.5795], ["Ga", 0.8362, 0.668, 0.5813], ["Ga", 0.8374, 0.1705, 0.5786], ["N", 0.1674, 0.6636, 0.5668], ["N", 0.3343, 0.9977, 0.5666], ["N", 0.1673, 0.1662, 0.5673], ["N", 0.3422, 0.4994, 0.5688], ["N", 0.4996, 0.833, 0.5692], ["N", 0.4999, 0.3267, 0.5675], ["N", 0.6679, 0.6697, 0.5698], ["N", 0.8368, 0.0036, 0.566], ["N", 0.6673, 0.1633, 0.5675], ["N", 0.8339, 0.5021, 0.5667], ["N", 0.0032, 0.8354, 0.5679], ["N", 0.0058, 0.3386, 0.5677], ["Ga", 0.1667, 0.666, 0.527], ["Ga", 0.3335, 0.9994, 0.5267], ["Ga", 0.1666, 0.1666, 0.5268], ["Ga", 0.3354, 0.5004, 0.5279], ["Ga", 0.4999, 0.8334, 0.5281], ["Ga", 0.5, 0.3329, 0.5272], ["Ga", 0.6666, 0.6671, 0.5284], ["Ga", 0.8335, 0.0001, 0.5264], ["Ga", 0.6661, 0.1657, 0.527], ["Ga", 0.8337, 0.5007, 0.5269], ["Ga", 0.0005, 0.8333, 0.5273], ["Ga", 0.0011, 0.3347, 0.5271], ["N", 0.0, 0.5, 0.5141], ["N", 0.1667, 0.8333, 0.5141], ["N", 0.0, 0.0, 0.5141], ["N", 0.1667, 0.3333, 0.5141], ["N", 0.3333, 0.6667, 0.5141], ["N", 0.3333, 0.1667, 0.5141], ["N", 0.5, 0.5, 0.5141], ["N", 0.6667, 0.8333, 0.5141], ["N", 0.5, 0.0, 0.5141], ["N", 0.6667, 0.3333, 0.5141], ["N", 0.8333, 0.6667, 0.5141], ["N", 0.8333, 0.1667, 0.5141], ["Ga", 0.0, 0.5, 0.4736], ["Ga", 0.1667, 0.8333, 0.4736], ["Ga", 0.0, 0.0, 0.4736], ["Ga", 0.1667, 0.3333, 0.4736], ["Ga", 0.3333, 0.6667, 0.4736], ["Ga", 0.3333, 0.1667, 0.4736], ["Ga", 0.5, 0.5, 0.4736], ["Ga", 0.6667, 0.8333, 0.4736], ["Ga", 0.5, 0.0, 0.4736], ["Ga", 0.6667, 0.3333, 0.4736], ["Ga", 0.8333, 0.6667, 0.4736], ["Ga", 0.8333, 0.1667, 0.4736], ["N", 0.1667, 0.6667, 0.4603], ["N", 0.3333, 1.0, 0.4603], ["N", 0.1667, 0.1667, 0.4603], ["N", 0.3333, 0.5, 0.4603], ["N", 0.5, 0.8333, 0.4603], ["N", 0.5, 0.3333, 0.4603], ["N", 0.6667, 0.6667, 0.4603], ["N", 0.8333, 1.0, 0.4603], ["N", 0.6667, 0.1667, 0.4603], ["N", 0.8333, 0.5, 0.4603], ["N", 0.0, 0.8333, 0.4603], ["N", 1.0, 0.3333, 0.4603], ["Ga", 0.1667, 0.6667, 0.4198], ["Ga", 0.3333, 1.0, 0.4198], ["Ga", 0.1667, 0.1667, 0.4198], ["Ga", 0.3333, 0.5, 0.4198], ["Ga", 0.5, 0.8333, 0.4198], ["Ga", 0.5, 0.3333, 0.4198], ["Ga", 0.6667, 0.6667, 0.4198], ["Ga", 0.8333, 1.0, 0.4198], ["Ga", 0.6667, 0.1667, 0.4198], ["Ga", 0.8333, 0.5, 0.4198], ["Ga", 0.0, 0.8333, 0.4198], ["Ga", 1.0, 0.3333, 0.4198], ["N", 0.0, 0.5, 0.4065], ["N", 0.1667, 0.8333, 0.4065], ["N", 0.0, 0.0, 0.4065], ["N", 0.1667, 0.3333, 0.4065], ["N", 0.3333, 0.6667, 0.4065], ["N", 0.3333, 0.1667, 0.4065], ["N", 0.5, 0.5, 0.4065], ["N", 0.6667, 0.8333, 0.4065], ["N", 0.5, 0.0, 0.4065], ["N", 0.6667, 0.3333, 0.4065], ["N", 0.8333, 0.6667, 0.4065], ["N", 0.8333, 0.1667, 0.4065], ["Ga", 0.0, 0.5, 0.366], ["Ga", 0.1667, 0.8333, 0.366], ["Ga", 0.0, 0.0, 0.366], ["Ga", 0.1667, 0.3333, 0.366], ["Ga", 0.3333, 0.6667, 0.366], ["Ga", 0.3333, 0.1667, 0.366], ["Ga", 0.5, 0.5, 0.366], ["Ga", 0.6667, 0.8333, 0.366], ["Ga", 0.5, 0.0, 0.366], ["Ga", 0.6667, 0.3333, 0.366], ["Ga", 0.8333, 0.6667, 0.366], ["Ga", 0.8333, 0.1667, 0.366], ["N", 0.1667, 0.6667, 0.3527], ["N", 0.3333, 1.0, 0.3527], ["N", 0.1667, 0.1667, 0.3527], ["N", 0.3333, 0.5, 0.3527], ["N", 0.5, 0.8333, 0.3527], ["N", 0.5, 0.3333, 0.3527], ["N", 0.6667, 0.6667, 0.3527], ["N", 0.8333, 1.0, 0.3527], ["N", 0.6667, 0.1667, 0.3527], ["N", 0.8333, 0.5, 0.3527], ["N", 0.0, 0.8333, 0.3527], ["N", 1.0, 0.3333, 0.3527], ["H", 0.3333, 1.0, 0.3316], ["H", 0.1667, 0.1667, 0.3316], ["H", 0.3333, 0.5, 0.3316], ["H", 0.5, 0.8333, 0.3316], ["H", 0.6667, 0.6667, 0.3316], ["H", 0.6667, 0.1667, 0.3316], ["H", 0.8333, 0.5, 0.3316], ["H", 0.0, 0.8333, 0.3316], ["H", 1.0, 0.3333, 0.3316], ["Ga", 0.9966, 0.4978, 0.0015], ["Ga", 0.1679, 0.8317, 0.9997], ["Ga", 0.0024, 0.9954, 0.0003], ["Ga", 0.1723, 0.3404, 0.0004], ["Ga", 0.3334, 0.6674, 0.0004], ["Ga", 0.3295, 0.1654, 0.0033], ["Ga", 0.501, 0.4972, 0.0001], ["Ga", 0.6669, 0.8397, 0.0004], ["Ga", 0.4996, 0.9983, 0.9978], ["Ga", 0.661, 0.3248, 0.999], ["Ga", 0.8301, 0.6649, 0.0007], ["Ga", 0.8443, 0.1647, 0.9988], ["N", 0.166, 0.6648, 0.0133], ["N", 0.3342, 0.9968, 0.0138], ["N", 0.163, 0.1688, 0.0134], ["N", 0.3386, 0.5038, 0.0136], ["N", 0.4971, 0.8346, 0.0135], ["N", 0.5004, 0.3331, 0.0143], ["N", 0.6647, 0.6695, 0.0127], ["N", 0.839, 0.9997, 0.0137], ["N", 0.6721, 0.1611, 0.0112], ["N", 0.8259, 0.4949, 0.0127], ["N", 0.0013, 0.8291, 0.0135], ["N", 0.0024, 0.333, 0.0143], ["Ga", 0.1669, 0.6667, 0.0537], ["Ga", 0.3338, 0.9987, 0.0539], ["Ga", 0.1655, 0.1672, 0.0539], ["Ga", 0.3342, 0.5006, 0.0539], ["Ga", 0.4995, 0.8341, 0.0537], ["Ga", 0.5008, 0.334, 0.0542], ["Ga", 0.6662, 0.6673, 0.0535], ["Ga", 0.8344, 0.0006, 0.0538], ["Ga", 0.6675, 0.1654, 0.0527], ["Ga", 0.8318, 0.4988, 0.0535], ["Ga", 0.0006, 0.8329, 0.0538], ["Ga", 0.0001, 0.3327, 0.054], ["N", 0.0, 0.5, 0.0671], ["N", 0.1667, 0.8333, 0.0671], ["N", 0.0, 0.0, 0.0671], ["N", 0.1667, 0.3333, 0.0671], ["N", 0.3333, 0.6667, 0.0671], ["N", 0.3333, 0.1667, 0.0671], ["N", 0.5, 0.5, 0.0671], ["N", 0.6667, 0.8333, 0.0671], ["N", 0.5, 0.0, 0.0671], ["N", 0.6667, 0.3333, 0.0671], ["N", 0.8333, 0.6667, 0.0671], ["N", 0.8333, 0.1667, 0.0671], ["Ga", 0.0, 0.5, 0.1076], ["Ga", 0.1667, 0.8333, 0.1076], ["Ga", 0.0, 0.0, 0.1076], ["Ga", 0.1667, 0.3333, 0.1076], ["Ga", 0.3333, 0.6667, 0.1076], ["Ga", 0.3333, 0.1667, 0.1076], ["Ga", 0.5, 0.5, 0.1076], ["Ga", 0.6667, 0.8333, 0.1076], ["Ga", 0.5, 0.0, 0.1076], ["Ga", 0.6667, 0.3333, 0.1076], ["Ga", 0.8333, 0.6667, 0.1076], ["Ga", 0.8333, 0.1667, 0.1076], ["N", 0.1667, 0.6667, 0.1209], ["N", 0.3333, 1.0, 0.1209], ["N", 0.1667, 0.1667, 0.1209], ["N", 0.3333, 0.5, 0.1209], ["N", 0.5, 0.8333, 0.1209], ["N", 0.5, 0.3333, 0.1209], ["N", 0.6667, 0.6667, 0.1209], ["N", 0.8333, 1.0, 0.1209], ["N", 0.6667, 0.1667, 0.1209], ["N", 0.8333, 0.5, 0.1209], ["N", 0.0, 0.8333, 0.1209], ["N", 1.0, 0.3333, 0.1209], ["Ga", 0.1667, 0.6667, 0.1614], ["Ga", 0.3333, 1.0, 0.1614], ["Ga", 0.1667, 0.1667, 0.1614], ["Ga", 0.3333, 0.5, 0.1614], ["Ga", 0.5, 0.8333, 0.1614], ["Ga", 0.5, 0.3333, 0.1614], ["Ga", 0.6667, 0.6667, 0.1614], ["Ga", 0.8333, 1.0, 0.1614], ["Ga", 0.6667, 0.1667, 0.1614], ["Ga", 0.8333, 0.5, 0.1614], ["Ga", 0.0, 0.8333, 0.1614], ["Ga", 1.0, 0.3333, 0.1614], ["N", 0.0, 0.5, 0.1747], ["N", 0.1667, 0.8333, 0.1747], ["N", 0.0, 0.0, 0.1747], ["N", 0.1667, 0.3333, 0.1747], ["N", 0.3333, 0.6667, 0.1747], ["N", 0.3333, 0.1667, 0.1747], ["N", 0.5, 0.5, 0.1747], ["N", 0.6667, 0.8333, 0.1747], ["N", 0.5, 0.0, 0.1747], ["N", 0.6667, 0.3333, 0.1747], ["N", 0.8333, 0.6667, 0.1747], ["N", 0.8333, 0.1667, 0.1747], ["Ga", 0.0, 0.5, 0.2152], ["Ga", 0.1667, 0.8333, 0.2152], ["Ga", 0.0, 0.0, 0.2152], ["Ga", 0.1667, 0.3333, 0.2152], ["Ga", 0.3333, 0.6667, 0.2152], ["Ga", 0.3333, 0.1667, 0.2152], ["Ga", 0.5, 0.5, 0.2152], ["Ga", 0.6667, 0.8333, 0.2152], ["Ga", 0.5, 0.0, 0.2152], ["Ga", 0.6667, 0.3333, 0.2152], ["Ga", 0.8333, 0.6667, 0.2152], ["Ga", 0.8333, 0.1667, 0.2152], ["N", 0.1667, 0.6667, 0.2285], ["N", 0.3333, 1.0, 0.2285], ["N", 0.1667, 0.1667, 0.2285], ["N", 0.3333, 0.5, 0.2285], ["N", 0.5, 0.8333, 0.2285], ["N", 0.5, 0.3333, 0.2285], ["N", 0.6667, 0.6667, 0.2285], ["N", 0.8333, 1.0, 0.2285], ["N", 0.6667, 0.1667, 0.2285], ["N", 0.8333, 0.5, 0.2285], ["N", 0.0, 0.8333, 0.2285], ["N", 1.0, 0.3333, 0.2285], ["H", 0.3333, 1.0, 0.2496], ["H", 0.1667, 0.1667, 0.2496], ["H", 0.3333, 0.5, 0.2496], ["H", 0.5, 0.8333, 0.2496], ["H", 0.6667, 0.6667, 0.2496], ["H", 0.6667, 0.1667, 0.2496], ["H", 0.8333, 0.5, 0.2496], ["H", 0.0, 0.8333, 0.2496], ["H", 1.0, 0.3333, 0.2496], ["O", 0.3924, 0.5246, 0.662], ["O", 0.3118, 0.1434, 0.9663], ["Ga", 0.5997, 0.1834, 0.7824], ["Ga", 0.0067, 0.0461, 0.8362], ["O", 0.781, 0.2956, 0.7712], ["O", 0.1809, 0.8129, 0.6173], ["O", 0.9883, 0.0332, 0.6181], ["O", 0.8657, 0.1893, 0.6176], ["Ga", 0.964, 0.0866, 0.7529], ["O", 0.4888, 0.8097, 0.7341], ["O", 0.0701, 0.4051, 0.6614], ["Si", 0.261, 0.1479, 0.9078], ["O", 0.3987, 0.846, 0.8562], ["O", 0.8757, 0.2939, 0.7213], ["O", 0.4891, 0.2289, 0.6513], ["O", 0.0184, 0.9618, 0.7616], ["O", 0.3006, 0.2298, 0.8788], ["O", 0.8796, 0.0674, 0.6629], ["O", 0.7672, 0.9532, 0.7554], ["Si", 0.5113, 0.6817, 0.6698], ["Ga", 0.1619, 0.4715, 0.8944], ["O", 0.6096, 0.2474, 0.8733], ["Ga", 0.1598, 0.1605, 0.6352], ["O", 0.8258, 0.6775, 0.9627], ["Ga", 0.8663, 0.1618, 0.6937], ["O", 0.3761, 0.5878, 0.7634], ["O", 0.867, 0.6824, 0.6186], ["Si", 0.8952, 0.803, 0.7556], ["O", 0.5449, 0.8952, 0.9181], ["O", 0.3105, 0.6425, 0.619], ["O", 0.9368, 0.2004, 0.9618], ["O", 0.4376, 0.9948, 0.9577], ["Si", 0.6053, 0.3755, 0.637], ["Si", 0.6641, 0.8764, 0.9348], ["O", 0.8723, 0.0088, 0.8126], ["O", 0.9981, 0.9643, 0.9624], ["O", 0.584, 0.12, 0.8185], ["O", 0.5959, 0.2593, 0.9641], ["O", 0.8299, 0.7889, 0.723], ["O", 0.25, 0.7291, 0.9087], ["O", 0.6613, 0.7343, 0.6556], ["O", 0.253, 0.731, 0.7772], ["O", 0.9465, 0.7824, 0.9099], ["O", 0.5468, 0.6706, 0.7036], ["Ga", 0.2765, 0.9376, 0.6996], ["Ga", 0.4612, 0.2369, 0.7322], ["O", 0.9686, 0.7104, 0.7473], ["O", 0.0284, 0.3707, 0.9186], ["Ga", 0.6897, 0.8421, 0.7221], ["O", 0.6694, 0.9204, 0.967], ["O", 0.194, 0.9822, 0.9029], ["Ga", 0.5365, 0.9422, 0.829], ["O", 0.1306, 0.5614, 0.8661], ["Si", 0.1529, 0.123, 0.7028], ["Ga", 0.2387, 0.4797, 0.6422], ["Ga", 0.5459, 0.8694, 0.8811], ["O", 0.2154, 0.5209, 0.7117], ["Ga", 0.104, 0.551, 0.6897], ["Si", 0.0354, 0.3686, 0.9514], ["O", 0.5441, 0.4571, 0.6188], ["Ga", 0.9765, 0.7424, 0.7053], ["O", 0.1961, 0.3273, 0.6184], ["Ga", 0.3846, 0.6126, 0.7257], ["O", 0.5527, 0.7129, 0.8724], ["O", 0.9495, 0.751, 0.6673], ["O", 0.6052, 0.7062, 0.9331], ["O", 0.9866, 0.9623, 0.8687], ["Ga", 0.4443, 0.8069, 0.7719], ["Ga", 0.6706, 0.5766, 0.9378], ["Si", 0.0492, 0.8779, 0.8851], ["Ga", 0.5603, 0.0041, 0.728], ["O", 0.4575, 0.7931, 0.6659], ["O", 0.4618, 0.0038, 0.6194], ["Ga", 0.9945, 0.8047, 0.946], ["O", 0.3448, 0.5245, 0.9061], ["O", 0.1935, 0.4058, 0.9626], ["Ga", 0.7708, 0.3788, 0.6986], ["Ga", 0.3255, 0.7944, 0.6424], ["O", 0.5388, 0.0076, 0.7655], ["Ga", 0.9002, 0.3452, 0.6407], ["O", 0.6941, 0.3278, 0.617], ["O", 0.9381, 0.5475, 0.7001], ["O", 0.4795, 0.2303, 0.7687], ["O", 0.5574, 0.8294, 0.8026], ["O", 0.8138, 0.9702, 0.9201], ["O", 0.2851, 0.1098, 0.6179], ["Ga", 0.2208, 0.7521, 0.872], ["Si", 0.4459, 0.1508, 0.9521], ["O", 0.1847, 0.1728, 0.6709], ["Ga", 0.314, 0.8155, 0.9411], ["O", 0.7076, 0.4777, 0.6609], ["O", 0.046, 0.4975, 0.7587], ["Ga", 0.9763, 0.0812, 0.9377], ["O", 0.6681, 0.0142, 0.8579], ["O", 0.7929, 0.2666, 0.6717], ["O", 0.5587, 0.4943, 0.8959], ["O", 0.2907, 0.214, 0.721], ["O", 0.4429, 0.0614, 0.7146], ["O", 0.0104, 0.1255, 0.7138], ["Si", 0.9178, 0.33, 0.7547], ["Ga", 0.7404, 0.873, 0.792], ["Si", 0.3916, 0.0771, 0.638], ["O", 0.1752, 0.7594, 0.7145], ["O", 0.7773, 0.7378, 0.7793], ["O", 0.6209, 0.3585, 0.715], ["O", 0.3833, 0.4582, 0.854], ["O", 0.1521, 0.8062, 0.9607], ["O", 0.0957, 0.8023, 0.8625], ["Ga", 0.0257, 0.6866, 0.6377], ["O", 0.9824, 0.466, 0.9646], ["Ga", 0.0525, 0.4135, 0.8403], ["O", 0.1797, 0.4633, 0.8139], ["Si", 0.2472, 0.3009, 0.8561], ["Si", 0.4688, 0.5526, 0.8809], ["Ga", 0.7077, 0.2033, 0.8506], ["Si", 0.8475, 0.0401, 0.6311], ["Ga", 0.3943, 0.5619, 0.9442], ["O", 0.4946, 0.4882, 0.9613], ["O", 0.982, 0.5061, 0.6191], ["O", 0.158, 0.679, 0.6614], ["O", 0.0044, 0.2551, 0.7648], ["Ga", 0.1215, 0.6892, 0.7505], ["O", 0.7102, 0.9183, 0.6167], ["O", 0.1514, 0.1804, 0.9232], ["O", 0.699, 0.0052, 0.7063], ["Ga", 0.2058, 0.5247, 0.7803], ["O", 0.7278, 0.4598, 0.9261], ["O", 0.178, 0.1959, 0.8303], ["O", 0.3183, 0.9588, 0.6618], ["Ga", 0.6131, 0.3591, 0.899], ["O", 0.4237, 0.1941, 0.9201], ["O", 0.1204, 0.9577, 0.7039], ["O", 0.8715, 0.32, 0.8359], ["O", 0.3543, 0.6905, 0.9613], ["Ga", 0.7718, 0.6634, 0.6523], ["O", 0.1203, 0.3257, 0.8675]]}, "structure_after_r2scan": {"lattice_angstrom": [[9.567, 5.524, 0.0], [-9.567, 5.524, 0.0], [0.0, 0.0, 48.276]], "sites_fractional": [["Ga", 0.9976, 0.5033, 0.5814], ["Ga", 0.1677, 0.8311, 0.5805], ["Ga", 0.9968, 0.9996, 0.5797], ["Ga", 0.1694, 0.3344, 0.5804], ["Ga", 0.3294, 0.6616, 0.5817], ["Ga", 0.3286, 0.16, 0.5794], ["Ga", 0.5047, 0.4931, 0.5835], ["Ga", 0.6693, 0.8409, 0.5819], ["Ga", 0.4973, 0.0007, 0.582], ["Ga", 0.6695, 0.3325, 0.58], ["Ga", 0.8333, 0.6673, 0.5816], ["Ga", 0.8354, 0.1698, 0.5791], ["N", 0.1655, 0.6635, 0.5671], ["N", 0.332, 0.9974, 0.5668], ["N", 0.1653, 0.1658, 0.5676], ["N", 0.3399, 0.4992, 0.5689], ["N", 0.4972, 0.8327, 0.5695], ["N", 0.498, 0.3261, 0.5677], ["N", 0.6653, 0.6688, 0.5698], ["N", 0.8352, 0.0034, 0.5662], ["N", 0.6657, 0.1633, 0.5677], ["N", 0.8318, 0.5017, 0.567], ["N", 0.0009, 0.8351, 0.5681], ["N", 0.0037, 0.3383, 0.568], ["Ga", 0.1664, 0.666, 0.5273], ["Ga", 0.3333, 0.9994, 0.527], ["Ga", 0.1664, 0.1666, 0.5271], ["Ga", 0.3352, 0.5005, 0.5281], ["Ga", 0.4995, 0.8334, 0.5283], ["Ga", 0.4999, 0.3328, 0.5274], ["Ga", 0.6664, 0.667, 0.5284], ["Ga", 0.8334, 0.0002, 0.5266], ["Ga", 0.6659, 0.1658, 0.5273], ["Ga", 0.8336, 0.5007, 0.5272], ["Ga", 0.0003, 0.8334, 0.5275], ["Ga", 0.001, 0.3349, 0.5274], ["N", 0.0, 0.5, 0.5141], ["N", 0.1667, 0.8333, 0.5141], ["N", 0.0, 0.0, 0.5141], ["N", 0.1667, 0.3333, 0.5141], ["N", 0.3333, 0.6667, 0.5141], ["N", 0.3333, 0.1667, 0.5141], ["N", 0.5, 0.5, 0.5141], ["N", 0.6667, 0.8333, 0.5141], ["N", 0.5, 0.0, 0.5141], ["N", 0.6667, 0.3333, 0.5141], ["N", 0.8333, 0.6667, 0.5141], ["N", 0.8333, 0.1667, 0.5141], ["Ga", 0.0, 0.5, 0.4736], ["Ga", 0.1667, 0.8333, 0.4736], ["Ga", 0.0, 0.0, 0.4736], ["Ga", 0.1667, 0.3333, 0.4736], ["Ga", 0.3333, 0.6667, 0.4736], ["Ga", 0.3333, 0.1667, 0.4736], ["Ga", 0.5, 0.5, 0.4736], ["Ga", 0.6667, 0.8333, 0.4736], ["Ga", 0.5, 0.0, 0.4736], ["Ga", 0.6667, 0.3333, 0.4736], ["Ga", 0.8333, 0.6667, 0.4736], ["Ga", 0.8333, 0.1667, 0.4736], ["N", 0.1667, 0.6667, 0.4603], ["N", 0.3333, 1.0, 0.4603], ["N", 0.1667, 0.1667, 0.4603], ["N", 0.3333, 0.5, 0.4603], ["N", 0.5, 0.8333, 0.4603], ["N", 0.5, 0.3333, 0.4603], ["N", 0.6667, 0.6667, 0.4603], ["N", 0.8333, 1.0, 0.4603], ["N", 0.6667, 0.1667, 0.4603], ["N", 0.8333, 0.5, 0.4603], ["N", 0.0, 0.8333, 0.4603], ["N", 1.0, 0.3333, 0.4603], ["Ga", 0.1667, 0.6667, 0.4198], ["Ga", 0.3333, 1.0, 0.4198], ["Ga", 0.1667, 0.1667, 0.4198], ["Ga", 0.3333, 0.5, 0.4198], ["Ga", 0.5, 0.8333, 0.4198], ["Ga", 0.5, 0.3333, 0.4198], ["Ga", 0.6667, 0.6667, 0.4198], ["Ga", 0.8333, 1.0, 0.4198], ["Ga", 0.6667, 0.1667, 0.4198], ["Ga", 0.8333, 0.5, 0.4198], ["Ga", 0.0, 0.8333, 0.4198], ["Ga", 1.0, 0.3333, 0.4198], ["N", 0.0, 0.5, 0.4065], ["N", 0.1667, 0.8333, 0.4065], ["N", 0.0, 0.0, 0.4065], ["N", 0.1667, 0.3333, 0.4065], ["N", 0.3333, 0.6667, 0.4065], ["N", 0.3333, 0.1667, 0.4065], ["N", 0.5, 0.5, 0.4065], ["N", 0.6667, 0.8333, 0.4065], ["N", 0.5, 0.0, 0.4065], ["N", 0.6667, 0.3333, 0.4065], ["N", 0.8333, 0.6667, 0.4065], ["N", 0.8333, 0.1667, 0.4065], ["Ga", 0.0, 0.5, 0.366], ["Ga", 0.1667, 0.8333, 0.366], ["Ga", 0.0, 0.0, 0.366], ["Ga", 0.1667, 0.3333, 0.366], ["Ga", 0.3333, 0.6667, 0.366], ["Ga", 0.3333, 0.1667, 0.366], ["Ga", 0.5, 0.5, 0.366], ["Ga", 0.6667, 0.8333, 0.366], ["Ga", 0.5, 0.0, 0.366], ["Ga", 0.6667, 0.3333, 0.366], ["Ga", 0.8333, 0.6667, 0.366], ["Ga", 0.8333, 0.1667, 0.366], ["N", 0.1667, 0.6667, 0.3527], ["N", 0.3333, 1.0, 0.3527], ["N", 0.1667, 0.1667, 0.3527], ["N", 0.3333, 0.5, 0.3527], ["N", 0.5, 0.8333, 0.3527], ["N", 0.5, 0.3333, 0.3527], ["N", 0.6667, 0.6667, 0.3527], ["N", 0.8333, 1.0, 0.3527], ["N", 0.6667, 0.1667, 0.3527], ["N", 0.8333, 0.5, 0.3527], ["N", 0.0, 0.8333, 0.3527], ["N", 1.0, 0.3333, 0.3527], ["H", 0.3333, 1.0, 0.3316], ["H", 0.1667, 0.1667, 0.3316], ["H", 0.3333, 0.5, 0.3316], ["H", 0.5, 0.8333, 0.3316], ["H", 0.6667, 0.6667, 0.3316], ["H", 0.6667, 0.1667, 0.3316], ["H", 0.8333, 0.5, 0.3316], ["H", 0.0, 0.8333, 0.3316], ["H", 1.0, 0.3333, 0.3316], ["Ga", 0.9962, 0.4985, 0.0014], ["Ga", 0.1674, 0.8326, 0.9998], ["Ga", 0.0019, 0.9968, 0.0002], ["Ga", 0.1717, 0.3414, 0.0003], ["Ga", 0.3334, 0.6682, 0.0003], ["Ga", 0.3294, 0.1662, 0.0032], ["Ga", 0.5005, 0.4984, 0.0001], ["Ga", 0.6664, 0.8408, 0.0003], ["Ga", 0.4994, 0.9996, 0.9977], ["Ga", 0.6602, 0.3256, 0.999], ["Ga", 0.8297, 0.6662, 0.0007], ["Ga", 0.844, 0.1656, 0.9989], ["N", 0.1659, 0.6655, 0.0132], ["N", 0.334, 0.9978, 0.0138], ["N", 0.163, 0.1698, 0.0134], ["N", 0.338, 0.5045, 0.0136], ["N", 0.497, 0.8357, 0.0134], ["N", 0.4999, 0.3342, 0.0143], ["N", 0.6643, 0.6706, 0.0127], ["N", 0.8383, 0.0003, 0.0137], ["N", 0.6717, 0.1622, 0.0113], ["N", 0.8259, 0.4958, 0.0126], ["N", 0.001, 0.8305, 0.0136], ["N", 0.0023, 0.334, 0.0144], ["Ga", 0.1669, 0.6668, 0.0536], ["Ga", 0.3338, 0.9988, 0.0538], ["Ga", 0.1654, 0.1673, 0.0538], ["Ga", 0.3341, 0.5008, 0.0538], ["Ga", 0.4994, 0.8342, 0.0536], ["Ga", 0.5007, 0.3341, 0.0541], ["Ga", 0.6661, 0.6675, 0.0534], ["Ga", 0.8343, 0.0006, 0.0537], ["Ga", 0.6674, 0.1654, 0.0527], ["Ga", 0.8317, 0.4989, 0.0534], ["Ga", 0.0006, 0.8331, 0.0538], ["Ga", 0.0001, 0.3329, 0.054], ["N", 0.0, 0.5, 0.0671], ["N", 0.1667, 0.8333, 0.0671], ["N", 0.0, 0.0, 0.0671], ["N", 0.1667, 0.3333, 0.0671], ["N", 0.3333, 0.6667, 0.0671], ["N", 0.3333, 0.1667, 0.0671], ["N", 0.5, 0.5, 0.0671], ["N", 0.6667, 0.8333, 0.0671], ["N", 0.5, 0.0, 0.0671], ["N", 0.6667, 0.3333, 0.0671], ["N", 0.8333, 0.6667, 0.0671], ["N", 0.8333, 0.1667, 0.0671], ["Ga", 0.0, 0.5, 0.1076], ["Ga", 0.1667, 0.8333, 0.1076], ["Ga", 0.0, 0.0, 0.1076], ["Ga", 0.1667, 0.3333, 0.1076], ["Ga", 0.3333, 0.6667, 0.1076], ["Ga", 0.3333, 0.1667, 0.1076], ["Ga", 0.5, 0.5, 0.1076], ["Ga", 0.6667, 0.8333, 0.1076], ["Ga", 0.5, 0.0, 0.1076], ["Ga", 0.6667, 0.3333, 0.1076], ["Ga", 0.8333, 0.6667, 0.1076], ["Ga", 0.8333, 0.1667, 0.1076], ["N", 0.1667, 0.6667, 0.1209], ["N", 0.3333, 1.0, 0.1209], ["N", 0.1667, 0.1667, 0.1209], ["N", 0.3333, 0.5, 0.1209], ["N", 0.5, 0.8333, 0.1209], ["N", 0.5, 0.3333, 0.1209], ["N", 0.6667, 0.6667, 0.1209], ["N", 0.8333, 1.0, 0.1209], ["N", 0.6667, 0.1667, 0.1209], ["N", 0.8333, 0.5, 0.1209], ["N", 0.0, 0.8333, 0.1209], ["N", 1.0, 0.3333, 0.1209], ["Ga", 0.1667, 0.6667, 0.1614], ["Ga", 0.3333, 1.0, 0.1614], ["Ga", 0.1667, 0.1667, 0.1614], ["Ga", 0.3333, 0.5, 0.1614], ["Ga", 0.5, 0.8333, 0.1614], ["Ga", 0.5, 0.3333, 0.1614], ["Ga", 0.6667, 0.6667, 0.1614], ["Ga", 0.8333, 1.0, 0.1614], ["Ga", 0.6667, 0.1667, 0.1614], ["Ga", 0.8333, 0.5, 0.1614], ["Ga", 0.0, 0.8333, 0.1614], ["Ga", 1.0, 0.3333, 0.1614], ["N", 0.0, 0.5, 0.1747], ["N", 0.1667, 0.8333, 0.1747], ["N", 0.0, 0.0, 0.1747], ["N", 0.1667, 0.3333, 0.1747], ["N", 0.3333, 0.6667, 0.1747], ["N", 0.3333, 0.1667, 0.1747], ["N", 0.5, 0.5, 0.1747], ["N", 0.6667, 0.8333, 0.1747], ["N", 0.5, 0.0, 0.1747], ["N", 0.6667, 0.3333, 0.1747], ["N", 0.8333, 0.6667, 0.1747], ["N", 0.8333, 0.1667, 0.1747], ["Ga", 0.0, 0.5, 0.2152], ["Ga", 0.1667, 0.8333, 0.2152], ["Ga", 0.0, 0.0, 0.2152], ["Ga", 0.1667, 0.3333, 0.2152], ["Ga", 0.3333, 0.6667, 0.2152], ["Ga", 0.3333, 0.1667, 0.2152], ["Ga", 0.5, 0.5, 0.2152], ["Ga", 0.6667, 0.8333, 0.2152], ["Ga", 0.5, 0.0, 0.2152], ["Ga", 0.6667, 0.3333, 0.2152], ["Ga", 0.8333, 0.6667, 0.2152], ["Ga", 0.8333, 0.1667, 0.2152], ["N", 0.1667, 0.6667, 0.2285], ["N", 0.3333, 1.0, 0.2285], ["N", 0.1667, 0.1667, 0.2285], ["N", 0.3333, 0.5, 0.2285], ["N", 0.5, 0.8333, 0.2285], ["N", 0.5, 0.3333, 0.2285], ["N", 0.6667, 0.6667, 0.2285], ["N", 0.8333, 1.0, 0.2285], ["N", 0.6667, 0.1667, 0.2285], ["N", 0.8333, 0.5, 0.2285], ["N", 0.0, 0.8333, 0.2285], ["N", 1.0, 0.3333, 0.2285], ["H", 0.3333, 1.0, 0.2496], ["H", 0.1667, 0.1667, 0.2496], ["H", 0.3333, 0.5, 0.2496], ["H", 0.5, 0.8333, 0.2496], ["H", 0.6667, 0.6667, 0.2496], ["H", 0.6667, 0.1667, 0.2496], ["H", 0.8333, 0.5, 0.2496], ["H", 0.0, 0.8333, 0.2496], ["H", 1.0, 0.3333, 0.2496], ["O", 0.3795, 0.5214, 0.6632], ["O", 0.3122, 0.147, 0.9662], ["Ga", 0.5833, 0.1843, 0.7827], ["Ga", 0.9984, 0.0421, 0.8358], ["O", 0.7655, 0.2974, 0.7721], ["O", 0.1736, 0.812, 0.6179], ["O", 0.9849, 0.0334, 0.6187], ["O", 0.8596, 0.1871, 0.618], ["Ga", 0.9473, 0.0835, 0.7531], ["O", 0.4725, 0.8109, 0.734], ["O", 0.0589, 0.4025, 0.6618], ["Si", 0.2593, 0.1465, 0.9068], ["O", 0.389, 0.8464, 0.8566], ["O", 0.8572, 0.2893, 0.7222], ["O", 0.4842, 0.2279, 0.6519], ["O", 0.0025, 0.9594, 0.7619], ["O", 0.2971, 0.2256, 0.8776], ["O", 0.8696, 0.0644, 0.6635], ["O", 0.7505, 0.9488, 0.7557], ["Si", 0.4997, 0.6786, 0.6704], ["Ga", 0.1554, 0.4567, 0.8939], ["O", 0.6053, 0.2441, 0.8744], ["Ga", 0.1563, 0.1616, 0.6357], ["O", 0.8255, 0.6794, 0.9629], ["Ga", 0.8525, 0.1592, 0.6939], ["O", 0.3646, 0.5899, 0.7637], ["O", 0.8592, 0.6825, 0.6189], ["Si", 0.8795, 0.8003, 0.7557], ["O", 0.5442, 0.8982, 0.9177], ["O", 0.3, 0.6395, 0.6194], ["O", 0.9379, 0.2, 0.9624], ["O", 0.4361, 0.9969, 0.9578], ["Si", 0.5986, 0.3745, 0.6375], ["Si", 0.6634, 0.8789, 0.9341], ["O", 0.8606, 0.0015, 0.813], ["O", 0.9985, 0.967, 0.9623], ["O", 0.5718, 0.1215, 0.8189], ["O", 0.5945, 0.262, 0.964], ["O", 0.8169, 0.7885, 0.7229], ["O", 0.2484, 0.73, 0.9093], ["O", 0.6498, 0.73, 0.6565], ["O", 0.2383, 0.7301, 0.7774], ["O", 0.9417, 0.7844, 0.9104], ["O", 0.5342, 0.6696, 0.7043], ["Ga", 0.2631, 0.9396, 0.6998], ["Ga", 0.4466, 0.2372, 0.7325], ["O", 0.9534, 0.708, 0.7477], ["O", 0.0235, 0.3622, 0.9187], ["Ga", 0.6764, 0.842, 0.7221], ["O", 0.6674, 0.9184, 0.9666], ["O", 0.1902, 0.9798, 0.9027], ["Ga", 0.5238, 0.9428, 0.829], ["O", 0.1272, 0.5546, 0.8668], ["Si", 0.1406, 0.1264, 0.7031], ["Ga", 0.228, 0.4771, 0.6428], ["Ga", 0.538, 0.8686, 0.8806], ["O", 0.2007, 0.5217, 0.7128], ["Ga", 0.0898, 0.5466, 0.6898], ["Si", 0.0345, 0.3674, 0.9514], ["O", 0.5359, 0.4546, 0.6192], ["Ga", 0.9653, 0.7424, 0.7057], ["O", 0.1901, 0.327, 0.6187], ["Ga", 0.3718, 0.6142, 0.7259], ["O", 0.5419, 0.7109, 0.8719], ["O", 0.9396, 0.7496, 0.6677], ["O", 0.6036, 0.7081, 0.9321], ["O", 0.9844, 0.9618, 0.8685], ["Ga", 0.4302, 0.8076, 0.7719], ["Ga", 0.6707, 0.5818, 0.9378], ["Si", 0.0438, 0.8751, 0.885], ["Ga", 0.5466, 0.0051, 0.7282], ["O", 0.4468, 0.7905, 0.6663], ["O", 0.4574, 0.0044, 0.6196], ["Ga", 0.9943, 0.8071, 0.9461], ["O", 0.3397, 0.5199, 0.9058], ["O", 0.1932, 0.4071, 0.9627], ["Ga", 0.7593, 0.3766, 0.6994], ["Ga", 0.3141, 0.7912, 0.6431], ["O", 0.5241, 0.0088, 0.7658], ["Ga", 0.8894, 0.3426, 0.6408], ["O", 0.6884, 0.3269, 0.6176], ["O", 0.9261, 0.5453, 0.7008], ["O", 0.4639, 0.2334, 0.7692], ["O", 0.5436, 0.8296, 0.8027], ["O", 0.8138, 0.9743, 0.9199], ["O", 0.2815, 0.1111, 0.6184], ["Ga", 0.2127, 0.7449, 0.8728], ["Si", 0.4451, 0.1533, 0.9517], ["O", 0.1765, 0.1811, 0.6715], ["Ga", 0.313, 0.8177, 0.9412], ["O", 0.7001, 0.4771, 0.6613], ["O", 0.0303, 0.4948, 0.7594], ["Ga", 0.9769, 0.0829, 0.9372], ["O", 0.6593, 0.0127, 0.8573], ["O", 0.7832, 0.2659, 0.672], ["O", 0.5536, 0.494, 0.8942], ["O", 0.2762, 0.2163, 0.7219], ["O", 0.4281, 0.0624, 0.7153], ["O", 0.9971, 0.127, 0.7141], ["Si", 0.9008, 0.3275, 0.7555], ["Ga", 0.7256, 0.8688, 0.7923], ["Si", 0.3872, 0.0766, 0.6385], ["O", 0.1601, 0.7631, 0.7151], ["O", 0.7611, 0.7333, 0.7793], ["O", 0.6081, 0.3564, 0.7153], ["O", 0.3725, 0.4545, 0.8532], ["O", 0.1513, 0.8081, 0.961], ["O", 0.0861, 0.7932, 0.8632], ["Ga", 0.017, 0.6866, 0.6382], ["O", 0.9817, 0.4652, 0.9646], ["Ga", 0.046, 0.4096, 0.8403], ["O", 0.1705, 0.4605, 0.8135], ["Si", 0.2407, 0.2943, 0.8549], ["Si", 0.4609, 0.55, 0.8798], ["Ga", 0.6992, 0.2017, 0.8503], ["Si", 0.8427, 0.0383, 0.6315], ["Ga", 0.3945, 0.5655, 0.9435], ["O", 0.4952, 0.494, 0.9614], ["O", 0.9737, 0.5051, 0.6195], ["O", 0.1472, 0.6777, 0.6621], ["O", 0.9842, 0.2498, 0.7658], ["Ga", 0.1059, 0.6864, 0.7507], ["O", 0.7075, 0.9148, 0.6169], ["O", 0.1515, 0.1812, 0.9225], ["O", 0.6856, 0.0047, 0.7066], ["Ga", 0.1932, 0.5243, 0.7801], ["O", 0.7246, 0.4639, 0.9257], ["O", 0.1709, 0.1886, 0.8292], ["O", 0.3113, 0.9587, 0.6621], ["Ga", 0.6109, 0.3632, 0.8984], ["O", 0.4207, 0.194, 0.9197], ["O", 0.1083, 0.9617, 0.7033], ["O", 0.8647, 0.3192, 0.8367], ["O", 0.3538, 0.6923, 0.9614], ["Ga", 0.7626, 0.6622, 0.6525], ["O", 0.1111, 0.3142, 0.8668]]}, "definitions": "The barrier for holes is the channel's valence edge less the insulator's, and that for electrons is the insulator's conduction edge less the channel's. By our own rule, the glass's valence edge passes over one filled level for every 20 anions, which in oxides usually puts it 0.2 to 0.7 eV under the highest, and with nitrogen can put it further. Its conduction edge passes over up to as many empty levels that are spread over fewer than ten atoms.", "run_times": ["r²SCAN and HSE06 on the channel's crystal (4 atoms): 11 s on 16 vCPUs (Intel Xeon).", "melt, quench and vibrations of the glass with PET-MAD, 6 runs (122 atoms): 1,129 to 1,487 s each on 4 vCPUs (Intel Xeon).", "r²SCAN relaxation of the glass in the DFT code, 6 runs (122 atoms): 143 to 1,063 s each on 16 vCPUs (AMD EPYC, Intel Xeon).", "levels of the glass in the DFT code, once with HSE06 and twice with dielectric-dependent PBE0, 6 runs (122 atoms): 358 to 1,308 s each on 16 vCPUs (AMD EPYC, Intel Xeon).", "melt and quench of the insulator on the channel with PET-MAD, 10 runs (304 atoms): 1,395 to 2,077 s each on 16 vCPUs (AMD EPYC).", "r²SCAN relaxation of the stack in the DFT code, 10 runs (394 atoms): 307 to 1,203 s each on 16 vCPUs (AMD EPYC, Intel Xeon)."]}